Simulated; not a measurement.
{"formula": "BaSnF4", "space_group": "Amm2", "property": "electric field gradients and quadrupole couplings", "method": {"name": "r²SCAN", "program": "dft", "known_error": "In our tests on 74 crystals, 83 quadrupole couplings of various elements lay typically 10% from the measured ones, and within 25% four times in five, though small ones can be far off."}, "notes": ["The gradients are for atoms at rest. Vzz is the tensor's principal value of largest size. A coupling is the size of eQVzz/h, for the isotope's tabulated quadrupole moment Q (Stone, IAEA, INDC(NDS)-0833, 2021).", "Spin–orbit coupling is left out, which can move the gradients at and beside Sn. In our tests it moved some heavy elements' by next to nothing, and Bi's in Bi₂Se₃ by over half.", "The remaining notes are on the crystal's structure and ground state.", "The gap of a halide in r²SCAN is typically 25 to 35% too narrow, by our tests."], "caution": "Some of these results are doubtful; see the notes after them.", "structure": {"cell": {"a": 5.755, "b": 6.34, "c": 6.282}, "sites": [["Ba", "2a", 0, 0, 0], ["Sn", "2b", 0.5, 0, 0.4591], ["F", "8f", 0.2573, 0.2108, 0.2873]], "relaxed_in": "r²SCAN", "starting_structure": "a calculated one from the Alexandria database"}, "values": {"sites": {"Ba": {"Vzz_1e21_V_per_m2": 2.66, "asymmetry": 0.88, "Vzz_axis": "along a", "isotope": "137Ba", "quadrupole_coupling_size_MHz": 15.2, "highest_NQR_line_MHz": 8.51}, "Sn": {"Vzz_1e21_V_per_m2": -9.38, "asymmetry": 0.12}, "F": {"Vzz_1e21_V_per_m2": 5.19, "asymmetry": 0.5}}}, "ground_state": {"method": "r²SCAN", "program": "dft", "energy_above_hull_meV_per_atom": 79, "magnetic_order": "none"}, "notes_on_the_results": {"notes": ["Where the asymmetry is near 1, Vzz's sign and axis say little.", "The remaining notes are on the crystal's structure and ground state.", "The crystal lies 79 meV per atom above another structure of this formula, one from the Materials Project in space group P4/nmm."]}, "run_times": {"this_property": ["r²SCAN single point with electric field gradients (6 atoms, 360 k-points): 9 s on 4 vCPUs (AMD EPYC)."]}}